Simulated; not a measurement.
{"formula": "Li2HgNiF6", "space_group": "P2_1/c", "property": "band gap", "method": {"name": "HSE06, without phonons or spin–orbit coupling, but for the values that name the coupling", "program": "dft", "known_error": "In our tests on 44 magnetic insulators of 3d metals, HSE06 missed the measured gap, mostly an edge of absorption, by 0.7 eV on average, and was usually too wide."}, "notes": ["Whether the gap is direct is judged in the zone of the magnetic cell, which is twice as large as the crystal's primitive cell and folds its bands.", "Excitations within a partly filled d shell can absorb light far below this gap.", "That is with the moments along c, and is only an estimate, since a magnet's band edges may be other states in the two methods.", "The remaining notes are on the crystal's structure and ground state.", "r²SCAN+U can choose the wrong magnetic order, or give one to a crystal that really has none."], "caution": "The crystal's structure or ground state is in some doubt; see the notes after the results.", "structure": {"cell": {"a": 5.305, "b": 5.323, "c": 9.562, "beta": 122.85}, "sites": [["Li", "4e", 0.2079, 0.0128, 0.7379], ["Hg", "2a", 0, 0, 0], ["Ni", "2d", 0.5, 0, 0.5], ["F", "4e", 0.139, 0.1411, 0.2821], ["F", "4e", 0.2318, 0.644, 0.0636], ["F", "4e", 0.476, 0.1825, 0.1017]], "relaxed_in": "r²SCAN+U (U = 2.4 eV on Ni)", "starting_structure": "a calculated one from the Alexandria database"}, "values": {"band_gap_eV": 3.75, "gap_type": "direct", "least_direct_gap_eV": 3.75, "band_gap_with_spin_orbit_eV": 3.71, "sizes_of_the_largest_moments_within_atomic_spheres_μB": {"Ni": 1.75}}, "ground_state": {"method": "r²SCAN+U", "program": "dft", "energy_above_hull_meV_per_atom": 53, "band_gap_eV": 2.64, "band_gap_with_spin_orbit_eV": 2.6, "magnetic_order": "antiferromagnetic", "kind_of_order_is_decided_in_this_method": false}, "notes_on_the_results": {"notes": ["The gap with spin–orbit coupling is HSE06's, less the 0.04 eV that the coupling takes from the gap in r²SCAN+U on this structure.", "The remaining notes are on the crystal's structure and ground state.", "The magnetic order is undecided, since the lowest states are too close to rank with confidence.", "The gap depends on the order: in r²SCAN+U and on the same k-points, another state, with a net moment of 2.0 μB per formula unit, has a gap that is 0.11 eV narrower."]}, "run_times": {"this_property": ["HSE06 single point (40 atoms, 16 k-points, spin-polarised): 67 s on 16 vCPUs (AMD EPYC)."]}}